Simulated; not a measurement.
{"formula": "RbHg2RuBr8", "space_group": "P-1", "property": "magnetic ground state among collinear orders", "method": {"name": "r²SCAN+rVV10", "program": "dft", "known_error": "On insulators without a U in our tests, it told rightly whether a magnet has a net moment or is an antiferromagnet in 124 of 135, missed measured ordered moments by 0.4 μB on average, and gave an order to 9 of 22 that really have none. Its competing phases and elements may have used any of our builds. Put on one zero, their energies agreed within 0.13 meV per atom in nine of ten, but about one magnetic run in fifty ended in another state."}, "notes": ["The moments are spins alone, and a site's is that within a sphere whose radius is about 0.4 of its atom's shortest bond. That holds only a third to three quarters of a 4d or 5d ion's spin.", "A label such as Br3 counts that element's sites, in the structure's order.", "The values with spin–orbit coupling rest on a further run, with no atom moved and the spins started along c. All the others leave it out.", "Without a U, the gap in r²SCAN+rVV10 of a compound with moments on an open d shell can be several times too narrow.", "The magnetic orders were compared without spin–orbit coupling, which is strong on Ru, and can change which is lowest."], "caution": "Some of these results are doubtful; see the notes after them.", "values": {"magnetic_order": "ferromagnetic", "kind_of_order_is_decided_in_this_method": false, "net_moment_μB_per_formula_unit": 1.0, "magnetisation_T": 0.032, "site_moments_μB": {"Ru": 0.75, "Br3": 0.04}, "with_spin_orbit": {"sizes_of_spin_moments_μB": {"Ru": 0.74}, "net_spin_moment_μB_per_formula_unit": 0.99}, "without_it_on_the_same_k_points": {"sizes_of_spin_moments_μB": {"Ru": 0.75}, "net_spin_moment_μB_per_formula_unit": 1.0}, "list_of_orders": [{"order": "spins opposed in none of the Ru–Ru pairs at 6.69 Å, none at 6.82 Å and all at 8.52 Å", "energy_meV_per_magnetic_atom": -0.2}, {"order": "spins opposed in none of the Ru–Ru pairs at 6.69 Å, all at 6.82 Å and none at 8.52 Å", "energy_meV_per_magnetic_atom": -0.2}, {"order": "spins opposed in none of the Ru–Ru pairs at 6.69 Å, all at 6.82 Å and all at 8.52 Å", "energy_meV_per_magnetic_atom": 0.0}, {"order": "parallel spins", "energy_meV_per_magnetic_atom": 0}, {"order": "spins opposed in all of the Ru–Ru pairs at 6.69 Å, all at 6.82 Å and all at 8.52 Å", "energy_meV_per_magnetic_atom": 0.0}]}, "structure": {"cell": {"a": 6.689, "b": 6.824, "c": 8.518, "alpha": 70.95, "beta": 84.34, "gamma": 83.74}, "sites": [["Rb", "1a", 0, 0, 0], ["Hg", "2i", 0.5032, 0.4196, 0.267], ["Ru", "1g", 0, 0.5, 0.5], ["Br", "2i", 0.0837, 0.5151, 0.7766], ["Br", "2i", 0.2926, 0.7082, 0.3669], ["Br", "2i", 0.2188, 0.1716, 0.5368], ["Br", "2i", 0.5001, 0.8048, 0.919]], "relaxed_in": "r²SCAN+rVV10", "starting_structure": "a calculated one from the Alexandria database"}, "ground_state": {"method": "r²SCAN+rVV10", "program": "dft", "energy_above_hull_meV_per_atom": 19}, "notes_on_the_results": {"notes": ["By their coarse meshes of k-points, the list's energies can be several meV off.", "The lowest orders that were compared lie within 1 meV per magnetic atom of each other, so in this method the crystal would order only below about 10 K, if at all, unless other pairs of spins couple more strongly.", "The crystal's relaxation moved far from the starting structure.", "The magnetic order is undecided, since the lowest states are too close to rank with confidence. One of them has opposed spins and no net moment, and the values are for another.", "No state is clearly lower than this one, of those found from 13 collinear starts. The list's distances and energies, per Ru, are from rougher runs with fewer k-points, on the structure relaxed from parallel spins. With the full k-points, and relaxed only where that promised a gain, the best other state lies 0.2 meV per Ru lower. That is so slight that parallel spins are shown by convention. The gap depends on the order: in r²SCAN+rVV10 and on the same k-points, another state, with opposed spins and no net moment, has a gap that is 0.06 eV wider. In the rougher runs, an opposed order at 0.0 meV per Ru has a gap in r²SCAN+rVV10 that is 0.13 eV wider than parallel spins'. The list leaves out further states, from +0.3 up."]}}